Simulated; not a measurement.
{"step": "CH3CH2I* → C2H5* + I*", "covered_by": "dmpd*, 2 in the cell, or 1.3 a nm²", "abbreviations": {"dmpd": "2,4-dimethylpentadienyl, C7H11"}, "face": "Ru(0001)", "about": "Part of a network of reactions for the thermal atomic layer deposition of Ru on itself. The slab was cut from the crystal at rev-vdW-DF2's lattice (a = 2.711, c = 4.276 Å), and is 6.4 Å thick, with its lowest 50% of atoms held. In rev-vdW-DF2's tests of this slab with Cl, CO and an adatom, a finer k-mesh than the energies' moved an energy of adsorption by up to 0.01 eV (0.5%), a wider cell (where the site was the same) by 0.01 eV (0.6%), and more held layers by 0.07 eV (3.3%), where the percentages are of those energies' mean size.", "method": "Plane-wave PAW DFT in our DFT code. rev-vdW-DF2 made the structures and vibrations, from starts that learned potentials proposed, and r²SCAN+rVV10, optB88-vdW and RPBE are single points on those structures. optB88-vdW is close kin to rev-vdW-DF2, so their agreement shows little. RPBE has no dispersion, so it binds large fragments too weakly, to the slab and to each other. A star marks what is adsorbed. Energies are electronic, with no zero-point energy unless they say so. PET-MAD ran with D3 dispersion. The slab is Ru100, with its lowest 50 atoms held, in a cell of 1.59 nm² by 25 Å, with a dipole correction. Its k-mesh is 2×2 shifted for structures and 3×3 shifted for energies, which are extrapolated from a Gaussian smearing of 0.2 eV. Each energy had a search for lower electronic states. rev-vdW-DF2's also tested for a magnet, and the other methods have spin only where it found one. In a bond or a structure the slab's atoms are marked (s) and the layer's (l), and z is from the slab's highest atom under the layer alone. Atoms count as bonded within 1.22 times the sum of their covalent radii plus 0.1 Å, and hollows of different stacking aren't told apart. Wavenumbers are with the slab held still, so by the reduced mass the stretch of a bond to one of its atoms is too low, by up to about half where that atom is much the lighter. The layer is held still too, so the stretch of a heavy atom's bond to one of its light atoms can be several times too low. The layer's copies are spectators, and whatever the equation names is added to them. Every structure has that same count, which stay whole on the slab but are arranged anew, and its energy is taken against the layer alone, as its own search arranged it, which needn't be the lowest way. What is added can squeeze the spectators into the rest of a small cell, which can cost more than on a wide face at this coverage. Only a metal atom that is added, bare or in a complex, may bond to spectators, and not if one of its ligands is their like. Any other bond to one counts as another species, and so as another step. Whether such a layer would form, or last at a process's temperature, isn't tested here. Each reactant and product is at its lowest found, in a cell of its own with the whole layer.", "the_layer_alone_in_rev-vdW-DF2": {"copies_by_their_bonds": {"C to 1 Ru (×3); C to 3 Ru (×2); H to 1 Ru": 2}}, "search": "The learned potential PET-MAD began 18 scans and 40 guesses with the bonds half made, tried tops in 112 further arrangements of the spectators, and refined the lowest. DFT tried 3 of its lowest paths, and a lower one may exist. Moves between sites, of the spectators too, are taken to be faster than the step.", "known_errors": ["Against 15 barriers of small molecules on Ru, Rh, Ir and NiAl, derived from measurements (three are those of functionals that match molecular beams, one of them RPBE), the mean absolute error was 0.41 eV (46% of the mean size) in rev-vdW-DF2, 0.50 (55%) in r²SCAN+rVV10, 0.35 (39%) in optB88-vdW and 0.16 (18%) in RPBE. On average rev-vdW-DF2 put the 7 from the gas 0.56 eV (77%) too low, the 5 splittings on the surface 0.29 eV (31%) too low and the 3 recombinations 0.28 eV (22%) too high. In rev-vdW-DF2, 29 differences between them of over 0.2 eV (0.87 on average) were 58% off, and 86% had the right sign. So rev-vdW-DF2 missed our pass mark (0.2 eV and 25%, with differences under 50% off and 85% right in sign). RPBE met it. Trends between faces are barely tested. No measured case had a halogen, a precursor or a large ligand, or was on Mo or a silicide.", "That check is of clean faces. Among spectators only two values were checked, water's binding among O on Ru and CO's barrier to burning among O on Rh (with 0.44 of a layer, against the measured 0.5), and the mean absolute error was 0.18 eV (20% of the mean size) in rev-vdW-DF2, 0.33 (37%) in r²SCAN+rVV10, 0.18 (21%) in optB88-vdW and 0.27 (30%) in RPBE. These are too few for a pass.", "A lower arrangement may exist. A fragment that is no step's reactant has seldom had such a start.", "Of 161 random states and tops on covered faces, a search twice as long from another seed found one lower by over 0.1 eV for 29 (18%), by 1.12 eV at most, and only a higher one for 25. It found one for 1 of the 2 that had none.", "In 14 random cases with no spin in the narrower cells, VASP's r²SCAN+rVV10 gave the saddles' heights over their two ends within 0.008 eV of this program's on average (1.0% of their mean size), and 0.04 eV at worst."], "outcome": "The top is a saddle that was converged on DFT's forces, with a negative curvature along its mode. DFT relaxations from its two sides gave the structures before and after it. Those could stop at 0.05 eV/Å, so either may be a shelf and no true minimum.", "top_above_the_reactants_eV": {"covered": {"rev-vdW-DF2": 0.18, "r²SCAN+rVV10": 0.22, "optB88-vdW": 0.18, "RPBE": 0.24, "range": "0.06 eV, 29% of their mean size (0.04 eV without RPBE)"}, "clean": {"rev-vdW-DF2": 0.1, "r²SCAN+rVV10": 0.13, "optB88-vdW": 0.11, "RPBE": 0.16}}, "top_above_the_free_molecule_eV": {"covered": {"rev-vdW-DF2": -1.1, "r²SCAN+rVV10": -1.24, "optB88-vdW": -1.11, "RPBE": -0.01, "range": "1.23 eV, 142% of their mean size (0.14 eV without RPBE)", "signs": "too near zero to tell"}, "clean": {"rev-vdW-DF2": -1.33, "r²SCAN+rVV10": -1.51, "optB88-vdW": -1.28, "RPBE": -0.28}}, "top_above_the_products_eV": {"covered": {"rev-vdW-DF2": 1.74, "r²SCAN+rVV10": 1.96, "optB88-vdW": 1.64, "RPBE": 1.47, "range": "0.49 eV, 29% of their mean size (0.32 eV without RPBE)"}, "clean": {"rev-vdW-DF2": 1.74, "r²SCAN+rVV10": 1.97, "optB88-vdW": 1.63, "RPBE": 1.49}}, "reaction_energy_eV": {"covered": {"rev-vdW-DF2": -1.55, "r²SCAN+rVV10": -1.74, "optB88-vdW": -1.46, "RPBE": -1.24, "range": "0.50 eV, 33% of their mean size (0.28 eV without RPBE)", "signs": "agree"}, "clean": {"rev-vdW-DF2": -1.63, "r²SCAN+rVV10": -1.84, "optB88-vdW": -1.51, "RPBE": -1.32}}, "rise_of_the_top_from_the_clean_face_eV": {"rev-vdW-DF2": 0.22, "r²SCAN+rVV10": 0.26, "optB88-vdW": 0.17, "RPBE": 0.28, "range": "0.11 eV, 47% of their mean size (0.09 eV without RPBE)", "signs": "agree"}, "rates": {"about": "By transition-state theory, at kT/h over the highest in free energy of the top and the two sides, with no tunnelling, diffusion or count of equivalent paths. Where two fragments meet, a constant is per site, and is to be multiplied by both coverages. The adsorbate's atoms vibrate harmonically on a rigid slab, with imaginary modes and those under 50 cm⁻¹ raised to that, which understates the entropy of what is loosely bound. They leave out the layer's own vibrations and the entropy of its arrangements.", "°C": [200, 300, 400], "forward": {"rev-vdW-DF2_zero_point_change_to_the_top_eV": -0.1, "rev-vdW-DF2_prefactor_over_the_top_at_300_°C_per_s": "5.3e+12", "log10_rate_constant_per_s": {"rev-vdW-DF2": [11.8, 12.0, 12.2], "r²SCAN+rVV10": [11.5, 11.7, 11.9], "optB88-vdW": [11.9, 12.1, 12.2], "RPBE": [11.3, 11.6, 11.8], "range": [0.6, 0.5, 0.4], "range_without_RPBE": [0.4, 0.4, 0.3]}}, "backward": {"rev-vdW-DF2_zero_point_change_to_the_top_eV": -0.04, "rev-vdW-DF2_prefactor_over_the_top_at_300_°C_per_s": "3.4e+13", "log10_rate_constant_per_s": {"rev-vdW-DF2": [-4.6, -1.4, 0.9], "r²SCAN+rVV10": [-7.0, -3.3, -0.8], "optB88-vdW": [-3.6, -0.5, 1.6], "RPBE": [-1.8, 0.9, 2.9], "range": [5.2, 4.2, 3.7], "range_without_RPBE": [3.4, 2.8, 2.4]}}, "from_the_gas": {"about": "Of an ideal gas that is trapped at every collision, and then either leaves or takes this step, on 15 sites a nm². It assumes a free way to where the path begins, which may be a ready hole in the layer, so the real chance may be orders of magnitude lower.", "collisions_per_site_and_s_at_10_Pa": [6500.0, 5900.0, 5400.0], "log10_chance_per_collision_if_the_way_in_is_free": {"rev-vdW-DF2": [0.0, 0.0, 0.0], "r²SCAN+rVV10": [0.0, 0.0, 0.0], "optB88-vdW": [0.0, 0.0, 0.0], "RPBE": [-2.8, -2.8, -2.7], "range": [2.8, 2.8, 2.7], "range_without_RPBE": [0.0, 0.0, 0.0]}}}, "in_rev-vdW-DF2": {"apart": {"CH3CH2I*": "I to 3 Ru", "C2H5*": "C to 3 Ru; H to 1 Ru (×2)", "I*": "I to 3 Ru"}, "along_the_path": {"before": {"eV_against_the_top_on_the_structures_mesh": -0.18, "parting_C5–I8_Å": 2.31, "bonded": "I to 3 Ru"}, "top": {"eV_against_the_top_on_the_structures_mesh": 0.0, "parting_C5–I8_Å": 2.81, "bonded": "I to 3 Ru"}, "after": {"eV_against_the_top_on_the_structures_mesh": -0.96, "parting_C5–I8_Å": 4.05, "bonded": "H to 3 Ru; I to 3 Ru"}}, "at_the_top": {"bonds_to_the_slab_Å": {"I8–Ru(s)": [2.69, 2.74, 2.88]}, "own_bonds_Å": {"C1–H2": 1.18, "C1–H3": 1.1, "C1–H4": 1.1, "C1–C5": 1.45, "C5–H6": 1.09, "C5–H7": 1.09}, "bader_charge_e": -0.16, "bader_charges_e": {"C1": -0.01, "H2": 0.01, "H3": 0.01, "H4": 0.01, "C5": -0.11, "H6": 0.02, "H7": 0.02, "I8": -0.11}, "work_function_eV": {"the_layer_alone": 3.85, "with_it": 3.68}, "wavenumbers_cm-1": "84i 47 51 68 84 123 133 228 271 539 692 818 947 1065 1144 1202 1320 1395 1434 1999 2944 3014 3054 3146", "to_the_nearest_spectators_Å": ["H4–H(l) 2.51", "H4–H(l) 3.07"], "structure_Å": "C1 0.00 0.00 3.10; H2 -0.20 0.10 1.94; H3 0.20 1.03 3.41; H4 0.92 -0.60 3.12; C5 -1.12 -0.62 3.79; H6 -1.70 -0.05 4.51; H7 -1.17 -1.70 3.88; I8 -3.39 -0.58 2.14; Ru(s) -3.59 -2.13 -0.12; Ru(s) -4.97 0.25 -0.12; Ru(s) -2.22 0.25 -0.14; H(l) 2.45 -2.28 2.05; H(l) 3.50 0.50 1.86"}}, "notes": ["Some of the clean face's values are from a cell of another width.", "Past the top further bonds part, to give C2H4* + H* + I*, so the path doesn't end at the equation's products."], "doubts": ["The barrier to getting through the layer from the gas has no estimate here, and may be what limits this step."], "run_times": ["a search for a fragment's layers with the learned potential PET-MAD (244 atoms): 5,777 s on 16 vCPUs (AMD EPYC).", "anneals by molecular dynamics, and relaxations with a learned potential, and not DFT (136 atoms): 109 s on one shared H100.", "relaxations with a learned potential, and not DFT (136 atoms): 1 s on one shared H100.", "rev-vdW-DF2 relaxation of a slab in our DFT code, 4 runs (136 atoms): 282 to 364 s each on 16 vCPUs (AMD EPYC).", "rev-vdW-DF2 single point on a slab in our DFT code, with a search for lower electronic states, 4 runs (136 to 144 atoms): 92 to 1,024 s each on 16 vCPUs (AMD EPYC).", "a search for a fragment's poses with the learned potential PET-MAD (108 atoms): 499 s on 16 vCPUs (AMD EPYC).", "a search for a step's saddles with the learned potential PET-MAD, 2 runs (108 to 144 atoms): 1,886 to 2,074 s each on 16 vCPUs (AMD EPYC, Intel Xeon).", "a search for a fragment's poses among spectators with the learned potential PET-MAD (144 atoms): 564 s on 16 vCPUs (Intel Xeon).", "rev-vdW-DF2 search for a saddle and its ends in our DFT code, with the learned potential PET-MAD choosing the steps (144 atoms): 2,228 s on 16 vCPUs (AMD EPYC).", "r²SCAN+rVV10 single point on a slab in our DFT code, with a search for lower electronic states, 2 runs (136 to 144 atoms): 489 to 1,232 s each on 16 vCPUs (AMD EPYC, Intel Xeon).", "optB88-vdW single point on a slab in our DFT code, with a search for lower electronic states, 2 runs (136 to 144 atoms): 145 to 172 s each on 16 vCPUs (AMD EPYC).", "RPBE single point on a slab in our DFT code, with a search for lower electronic states, 2 runs (136 to 144 atoms): 84 to 117 s each on 16 vCPUs (AMD EPYC).", "rev-vdW-DF2 force constants of an adsorbate by finite differences in our DFT code, 2 runs (144 atoms): 887 to 2,416 s each on 16 vCPUs (AMD EPYC, Intel Xeon)."]}